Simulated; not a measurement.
{"formula": "HgGe2I4", "space_group": "R-3m", "property": "band gap", "method": {"name": "HSE06, without phonons or spin–orbit coupling, but for the values that name the coupling", "program": "dft", "known_error": "In our tests on 31 oxides and halides of Zn, Cd, Ga, In, Ge, Sn or Sb, HSE06's gap was nearly always narrower than the measured one, by 0.55 eV on average."}, "notes": ["The change that spin–orbit coupling makes to the gap is from HSE06 made self-consistent with it.", "Coordinates of k are in the reciprocal axes of the conventional cell."], "structure": {"cell": {"a": 4.196, "c": 49.225}, "sites": [["Hg", "3a", 0, 0, 0], ["Ge", "6c", 0, 0, 0.4297], ["I", "6c", 0, 0, 0.1321], ["I", "6c", 0, 0, 0.2728]], "relaxed_in": "r²SCAN+rVV10", "starting_structure": "a calculated one from the Alexandria database"}, "values": {"band_gap_eV": 2.42, "gap_type": "direct", "valence_top_at": "zone-boundary point k = (0, 0, 1.5)", "conduction_bottom_at": "zone-boundary point k = (0, 0, 1.5)", "least_direct_gap_eV": 2.42, "band_gap_with_spin_orbit_eV": 2.27, "least_direct_gap_with_spin_orbit_eV": 2.27}, "ground_state": {"method": "r²SCAN+rVV10", "program": "dft", "energy_above_hull_meV_per_atom": 65, "band_gap_eV": 2.07, "band_gap_with_spin_orbit_eV": 1.93, "magnetic_order": "none"}, "run_times": {"this_property": ["HSE06 single point with band energies, 2 runs (7 atoms): 12 s (16 k-points, bands at 1 k-point) and 24 s (49 k-points, bands at 4 k-points) on 16 vCPUs.", "HSE06+SOC single point with band energies (7 atoms, 16 k-points, bands at 1 k-point): 97 s on 16 vCPUs (Intel Xeon).", "Together these used 35 vCPU-minutes."]}}